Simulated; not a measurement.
{"formula": "La2Ir3In5", "space_group": "Cmc2_1", "property": "Mössbauer parameters", "of": {"nucleus": "193Ir"}, "method": {"name": "r²SCAN", "program": "dft", "known_error": "These runs use's own PAW data, which differ from the ground state's."}, "notes": ["Spin–orbit coupling is left out, which can move the gradients at and beside Ir and In. In our tests it moved some heavy elements' by next to nothing, and Bi's in Bi₂Se₃ by over half."], "values": {"sites": {"Ir1": {"isomer_shift_mm_per_s": 0.89, "quadrupole_splitting_mm_per_s": 4.08, "Vzz_1e21_V_per_m2": 26.5, "asymmetry": 0.04, "Vzz_axis": "towards a neighbouring La"}, "Ir2": {"isomer_shift_mm_per_s": -0.07, "quadrupole_splitting_mm_per_s": -1.51, "Vzz_1e21_V_per_m2": -9.62, "asymmetry": 0.32, "Vzz_axis": "along a"}, "Ir3": {"isomer_shift_mm_per_s": 0.35, "quadrupole_splitting_mm_per_s": -2.41, "Vzz_1e21_V_per_m2": -14.6, "asymmetry": 0.67, "Vzz_axis": "along b"}}, "mean_isomer_shift_mm_per_s": 0.39}, "structure": {"cell": {"a": 4.513, "b": 26.628, "c": 7.443}, "sites": [["La", "4a", 0, 0.0278, 0], ["La", "4a", 0, 0.3246, 0.1009], ["Ir", "4a", 0, 0.1099, 0.7661], ["Ir", "4a", 0, 0.2684, 0.6077], ["Ir", "4a", 0, 0.4539, 0.7875], ["In", "4a", 0, 0.0977, 0.3893], ["In", "4a", 0, 0.2067, 0.9073], ["In", "4a", 0, 0.2098, 0.3039], ["In", "4a", 0, 0.3713, 0.5485], ["In", "4a", 0, 0.4475, 0.1686]], "relaxed_in": "r²SCAN", "starting_structure": "a calculated one from the Alexandria database"}, "ground_state": {"method": "r²SCAN", "program": "dft", "energy_above_hull_meV_per_atom": 29, "magnetic_order": "none"}, "notes_on_the_results": {"notes": ["The parameters are for atoms at rest. Velocities are for the γ ray of 73 keV. The splitting has the sign of eQVzz, for the ground level's tabulated quadrupole moment Q of +751 mb (Stone, IAEA, INDC(NDS)-0833, 2021). A site's number counts its element's sites in the structure's order.", "By Löwdin's projections in the DFT code, Ir1's d orbitals hold 8.18 electrons, and dxy + dx²−y² − (dxz + dyz)/2 − dz² is −0.04, with z along the axis of Vzz; Ir2's d orbitals hold 8.23 electrons, and dxy + dx²−y² − (dxz + dyz)/2 − dz² is −0.01, with z along the axis of Vzz; Ir3's d orbitals hold 8.22 electrons, and dxy + dx²−y² − (dxz + dyz)/2 − dz² is −0.01, with z along the axis of Vzz. These counts move charge from anions to cations, so they compare only between sites with like neighbours, and to about 0.03 electron. A positive imbalance makes Vzz more positive, but uneven p orbitals, which aren't counted, often outweigh it.", "The isomer shift is against Ir metal, from the density at the nucleus by a straight line that is fitted to the measured shifts of 7 sites. So few sites make the known error itself unsure, and five of them are complex ions, which we calculated in salts of our own choice."]}, "run_times": {"this_property": ["r²SCAN single point with electric field gradients (20 atoms, 450 k-points): 2.7 min on 4 vCPUs (Intel Xeon).", "r²SCAN single point with electric field gradients on a coarser k-mesh as a check (20 atoms, 288 k-points): 2.7 min on 4 vCPUs (Intel Xeon).", "r²SCAN single point (20 atoms, 288 k-points): 66 s on 16 vCPUs (AMD EPYC).", "Together these used 39 vCPU-minutes."]}}